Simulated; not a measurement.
{"formula": "Ir4PtAl5", "space_group": "P4/mmm", "property": "relaxed structure and formation energy", "method": {"name": "r²SCAN", "program": "our DFT code", "known_error": "On alloys and other crystals with few anions or none in our tests, it missed measured formation enthalpies by 0.05 eV per atom and volumes by 1.5% on average. Its competing phases and elements may have used any of our builds. Put on one zero, their energies agreed within 0.13 meV per atom in nine of ten, but about one magnetic run in fifty ended in another state."}, "notes": ["The values with spin–orbit coupling rest on a further run, with no atom moved. All the others leave it out. In our tests on six compounds, our DFT code and VASP differed by 0.01 eV per atom on average in the coupling's effect on the formation energy.", "The hull is built from a list of measured and predicted phases of these elements, in the same method. Most of those were relaxed by a learned potential and then loosely by DFT, which in a few left the potential's cell as it was.", "In our tests the cohesive energies of 22 transition metals missed by 0.4 eV per atom on average, and a compound carries its elements' errors in proportion.", "The states at the Fermi level are averaged over about 0.1 eV.", "A label such as Ir1 counts that element's sites, in the structure's order.", "The formation energy is relative to fcc Ir, fcc Pt and fcc Al.", "Our list of phases has no other structure of this formula, so none was compared."], "values": {"formation_energy_eV_per_atom": -1.021, "energy_above_hull_meV_per_atom": 31, "cohesive_energy_eV_per_atom": 6.23, "band_gap_eV": 0.0, "states_at_fermi_level_per_eV_per_atom": 0.17, "unenhanced_sommerfeld_coefficient_mJ_per_K2_per_mol_of_atoms": 0.4, "density_g_per_cm3": 13.37, "volume_Å3_per_atom": 13.65, "magnetic_order": "none", "formation_energy_with_spin_orbit_eV_per_atom": -0.991, "band_gap_with_spin_orbit_eV": 0.0, "states_at_fermi_level_with_spin_orbit_per_eV_per_atom": 0.17, "dimensions_of_bonding": 3, "is_polar": false, "nearest_neighbours_Å": {"Ir–Al": 2.58, "Pt–Al": 2.69}, "neighbours": {"Ir1": "8 Al (4 at 2.59 and 4 at 2.61 Å) and 5 Ir (4 at 2.94 and 1 at 3.10 Å)", "Ir2": "8 Al (4 at 2.58 and 4 at 2.59 Å) and 6 Ir (4 at 2.94, 1 at 3.06 and 1 at 3.10 Å)", "Pt": "8 Al at 2.69 Å and 4 Pt at 2.94 Å", "Al1": "8 Ir at 2.58 Å and 4 Al at 2.94 Å", "Al2": "4 Ir at 2.61 Å, 4 Pt at 2.69 Å and 4 Al at 2.94 Å", "Al3": "8 Ir at 2.59 Å and 4 Al at 2.94 Å"}, "shortest_distances_of_other_pairs_Å": {"Ir–Pt": 3.28}, "lowest_mixture_of_other_formulas": [{"formula": "IrAl", "space_group": "Pm-3m", "share_of_atoms": 0.8, "formation_energy_eV_per_atom": -1.037, "structure_is_from": "the Materials Project"}, {"formula": "PtAl", "space_group": "P2_13", "share_of_atoms": 0.2, "formation_energy_eV_per_atom": -1.11, "structure_is_from": "the Materials Project"}], "energy_above_that_mixture_meV_per_atom": 31}, "structure": {"cell": {"a": 2.937, "c": 15.818}, "sites": [["Ir", "2g", 0, 0, 0.2076], ["Ir", "2g", 0, 0, 0.4034], ["Pt", "1a", 0, 0, 0], ["Al", "1d", 0.5, 0.5, 0.5], ["Al", "2h", 0.5, 0.5, 0.1077], ["Al", "2h", 0.5, 0.5, 0.305]], "relaxed_in": "r²SCAN", "before_relaxation": {"source": "a calculated one from the Alexandria database", "space_group": "P4/mmm", "cell": {"a": 2.936, "c": 16.224}, "sites": [["Ir", "2g", 0, 0, 0.2064], ["Ir", "2g", 0, 0, 0.4029], ["Pt", "1a", 0, 0, 0], ["Al", "1d", 0.5, 0.5, 0.5], ["Al", "2h", 0.5, 0.5, 0.1077], ["Al", "2h", 0.5, 0.5, 0.3046]]}}, "notes_on_the_results": {"notes": ["DFT reaches this structure both by itself and after a learned potential has taken the relaxation's first steps. No distortion of lower symmetry was looked for, except any that an order of spins or orbitals brings, so the crystal may be unstable against one.", "The relaxed crystal is itself among the listed phases, one from Alexandria.", "No lower state came from starting with parallel or opposed spins."]}, "run_times": {"relaxation_and_ground_state": ["The learned potential PET-MAD, first guess at the structure, which DFT may not use (10 atoms): 18 s on 4 vCPUs (AMD EPYC).", "Our DFT code, r²SCAN single point, 7 runs (10 atoms): from 8 s (288 k-points, light settings) to 17 s (288 k-points, spin-polarised, light settings) on 4 vCPUs (AMD EPYC), summing to 90 s.", "Our DFT code, r²SCAN single point, 4 runs (20 atoms, 144 k-points, spin-polarised, light settings): 8 to 12 s each on 16 vCPUs (AMD EPYC), summing to 37 s.", "Our DFT code, r²SCAN relaxation, 2 runs (10 atoms): 11 s (98 k-points, 5 steps) and 23 s (288 k-points, 9 steps) on 4 vCPUs (AMD EPYC).", "Our DFT code, r²SCAN single point with band energies (10 atoms, 507 k-points, bands at 169 k-points): 7 s on 16 vCPUs (AMD EPYC).", "Our DFT code, r²SCAN single point with density of states (10 atoms, 162 k-points, 1,296-point k-mesh for the density of states): 16 s on 4 vCPUs (AMD EPYC).", "Our DFT code, r²SCAN+SOC single point with density of states (10 atoms, 162 k-points, 1,296-point k-mesh for the density of states): 15 s on 16 vCPUs (AMD EPYC).", "Together these used 26 vCPU-minutes."]}}